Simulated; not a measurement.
{"formula": "Rb3InBr6", "space_group": "P2_1/c", "property": "band gap", "method": {"name": "HSE06, without phonons or spin–orbit coupling, but for the values that name the coupling", "program": "dft"}, "notes": ["Coordinates of k are in the reciprocal axes of the conventional cell."], "caution": "The crystal's structure or ground state is in some doubt; see the notes after the results.", "structure": {"cell": {"a": 7.657, "b": 8.467, "c": 13.551, "beta": 123.6}, "sites": [["Rb", "2a", 0, 0, 0], ["Rb", "4e", 0.2168, 0.0892, 0.7538], ["In", "2d", 0.5, 0, 0.5], ["Br", "4e", 0.1568, 0.1605, 0.4497], ["Br", "4e", 0.2869, 0.7231, 0.4392], ["Br", "4e", 0.3933, 0.0367, 0.2771]], "relaxed_in": "r²SCAN+rVV10", "starting_structure": "a calculated one from the Alexandria database"}, "values": {"band_gap_eV": 4.09, "gap_type": "indirect", "valence_top_at": "zone-boundary point k = (0.5, 0, 0)", "conduction_bottom_at": "Γ", "least_direct_gap_eV": 4.21, "least_direct_gap_at": "Γ", "band_gap_with_spin_orbit_eV": 4.02}, "ground_state": {"method": "r²SCAN+rVV10", "program": "dft", "energy_above_hull_meV_per_atom": 31, "band_gap_eV": 3.39, "magnetic_order": "none"}, "notes_on_the_results": {"notes": ["The gap with spin–orbit coupling is HSE06's, less the 0.07 eV that the coupling takes from the gap in r²SCAN on this structure.", "The remaining notes are on the crystal's structure and ground state.", "The crystal lies 31 meV per atom above another structure of this formula, one built by analogy with a form of Rb₃BiBr₆, in space group Pnma."], "on_the_method": {"known_error": "In our tests on ten ionic halides to which it gave 4 to 6 eV, HSE06 was 1.1 to 2.6 eV narrower than the measured band gap."}}, "run_times": {"this_property": ["HSE06 single point with band energies (20 atoms, 8 k-points, bands at 5 k-points): 34 s on 32 vCPUs (Intel Xeon).", "r²SCAN single point (20 atoms, 18 k-points): 17 s on 4 vCPUs (Intel Xeon).", "r²SCAN single point (20 atoms, 60 k-points): 14 s on 16 vCPUs (Intel Xeon).", "r²SCAN single point with band energies, 2 runs (20 atoms, 18 k-points): 9 s (bands at 56 k-points) and 27 s (bands at 43 k-points) on 16 vCPUs.", "r²SCAN+SOC single point with band energies (20 atoms, 18 k-points, with a search for the band edges over many further k-points): 53 s on 16 vCPUs (Intel Xeon).", "Together these used 47 vCPU-minutes.", "Of these, the runs added for a study of the band edges with spin–orbit coupling (methods run: r²SCAN, r²SCAN+SOC) used 29 vCPU-minutes.", "A calculation may also rest on runs that weren't added for it."]}}